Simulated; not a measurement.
{"formula": "Sc2CrFeSi2C", "space_group": "Cm", "property": "magnetic ground state among collinear orders", "method": {"name": "r²SCAN", "program": "dft", "known_error": "On metals of V to Ni other than oxides and halides in our tests, it told rightly whether a magnet has a net moment or is an antiferromagnet in 82 of 96, made strong magnets' net moments 14% too large on average, and gave moments to 13 of 22 that have no magnetic order. Its competing phases and elements may have used any of our builds. Put on one zero, their energies agreed within 0.13 meV per atom in nine of ten, but about one magnetic run in fifty ended in another state."}, "notes": ["The moments are spins alone, and a site's is that within a sphere whose radius is about 0.4 of its atom's shortest bond.", "A label such as Si1 counts that element's sites, in the structure's order.", "r²SCAN puts the magnetic metals Cr, Fe and Co too low in energy beside many of their compounds, so one that has been made can seem unstable, most of all where that element is among its competing phases.", "Plain r²SCAN's moments in the antiferromagnetic metals that we tested were about right where the measured ones are large, but 1 to 2 μB too high where those are about 2 μB or less. Plain r²SCAN also gives moments, small or large, to many metals that have no magnetic order."], "caution": "Some of these results are doubtful; see the notes after them.", "values": {"magnetic_order": "antiferromagnetic", "kind_of_order_is_decided_in_this_method": true, "net_moment_μB_per_formula_unit": 0.0, "site_moments_μB": {"Cr": [1.1, -1.1], "Fe": [1.44, -1.44], "Si1": [0.04, -0.04], "Si2": [0.04, -0.04], "C": [0.11, -0.11]}, "list_of_orders": [{"order": "the ground state's order (spins opposed in none of the Cr–Fe pairs at 2.58 Å, none at 3.65 Å and all at 5.27 Å)", "energy_meV_per_magnetic_atom": -32}, {"order": "spins opposed in none of the Cr–Fe pairs at 2.58 Å, all at 3.65 Å and none at 5.27 Å", "energy_meV_per_magnetic_atom": -0.8}, {"order": "parallel spins", "energy_meV_per_magnetic_atom": 0}, {"order": "spins opposed in none of the Cr–Fe pairs at 2.58 Å, all at 3.65 Å and all at 5.27 Å", "energy_meV_per_magnetic_atom": 2.2}, {"order": "Cr opposed to Fe (spins opposed in all of the Cr–Fe pairs at 2.58 Å, all at 3.65 Å and all at 5.27 Å)", "energy_meV_per_magnetic_atom": 31}]}, "structure": {"cell": {"a": 10.272, "b": 3.617, "c": 6.591, "beta": 125.91}, "sites": [["Sc", "2a", 0, 0, 0], ["Sc", "2a", 0.1317, 0, 0.5715], ["Cr", "2a", 0.3628, 0, 0.2025], ["Fe", "2a", 0.7715, 0, 0.375], ["Si", "2a", 0.4211, 0, 0.6128], ["Si", "2a", 0.7037, 0, 0.9571], ["C", "2a", 0.5657, 0, 0.2867]], "relaxed_in": "r²SCAN", "starting_structure": "a calculated one from the Open Quantum Materials Database"}, "ground_state": {"method": "r²SCAN", "program": "dft", "energy_above_hull_meV_per_atom": 17}, "notes_on_the_results": {"notes": ["By their coarse meshes of k-points, the list's energies can be several meV off.", "Spins are parallel out to 5.14 Å, and opposed in all of the Cr–Fe pairs at 5.28 Å and in none of the Cr–Cr pairs at 5.45 Å. The spins form (001) layers 0.9 to 4.4 Å apart, two up and two down.", "This is the lowest state found from 17 collinear starts. The list's distances and energies, per Cr or Fe atom, are from rougher runs with fewer k-points, on the structure relaxed from parallel spins. With the two compared states relaxed and with the full k-points, this state lies 32 meV per Cr or Fe atom below parallel spins. The list leaves out further states, from +27 up."]}}